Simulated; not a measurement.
{"series": "on hydroxylated wurtzite ZnO(0001), with 5.6 bridging OH per nm²: a precursor of Zr binds at O–H and loses NMe₂ as HNMe₂", "what_changes": "the rest of the precursor", "about": "These values are gathered from the members' own records, and the series may have further members that aren't given here. A pair of members is compared in the methods that have both. The methods disagree on it if two put it in opposite orders, each by more than any stated margin, and it's otherwise too close to tell if one is within that margin. Signs are counted likewise. A percentage is null where the mean size is within the margin. Agreement between methods doesn't show that they're right.", "quantities": [{"quantity": "the largest rise on the whole way from the reactants to the products, any desorption included, in eV", "methods_and_checks": ["Plane-wave PAW DFT on slabs in the DFT code, with no zero-point terms. A learned potential proposed the structures, r²SCAN+rVV10 converged them, and any other method is a single point on those. This sort of step missed our check against measurements. Against 4 measured apparent activation energies, of silanes with silica's OH and of water with Al–CH₃, with zero-point terms added, r²SCAN+rVV10 was off by 0.27 eV on average (31% of their mean size), and too low in 2. On the same structures the error was 0.26 eV (30%) in HSE06-D3(BJ), 0.28 eV (33%) in rev-vdW-DF2, 0.48 eV (56%) in RPBE. Of 5 differences over 0.3 eV between those cases, r²SCAN+rVV10 had the right sign in 3, and was off by 0.45 eV (55%) on average. One reference was measured in supercritical CO₂, and one is our slope through two measured rates. No barrier of a metal precursor, or on a nitride, was checked. As a rough test of energies, one molecule's ligand exchanges in r²SCAN+rVV10 released this share of a whole cycle's measured heat, which includes the film's condensation: 72% for Al₂O₃. RPBE has no dispersion term, so can put a state that dispersion binds, as it does a large adsorbed molecule, far too high. The methods' agreement is therefore also counted without it."], "members": [{"member": "Zr(NMe₂)₄", "note": "Its own record lists a doubt.", "r²SCAN+rVV10": 0.36, "HSE06-D3(BJ)": 0.32, "rev-vdW-DF2": 0.35, "RPBE": 0.22}, {"member": "ZrCp(NMe₂)₃", "note": "Its own record lists a doubt. Its largest rise ends at a product far above its lowest.", "r²SCAN+rVV10": 0.45, "HSE06-D3(BJ)": 0.36, "rev-vdW-DF2": 0.32, "RPBE": 0.84}], "agreement": {"margin": 0.03, "all methods but RPBE": {"on_each_member's_sign": {"agree": 2, "disagree": 0}, "on_each_pair's_order": {"agree": 0, "disagree": 0, "too_close_to_tell": 1}}, "all methods": {"on_each_member's_sign": {"agree": 2, "disagree": 0}, "on_each_pair's_order": {"agree": 0, "disagree": 0, "too_close_to_tell": 1}}, "HSE06-D3(BJ) against r²SCAN+rVV10": {"on_each_member's_sign": {"agree": 2, "disagree": 0}, "on_each_pair's_order": {"agree": 1, "disagree": 0}, "mean_difference": -0.065, "mean_absolute_difference_as_percent_of_the_mean_size": 16.0, "mean_absolute_difference_in_changes_between_members_as_percent_of_their_mean_size": 55.6}, "rev-vdW-DF2 against r²SCAN+rVV10": {"on_each_member's_sign": {"agree": 2, "disagree": 0}, "on_each_pair's_order": {"agree": 0, "disagree": 0, "too_close_to_tell": 1}, "mean_difference": -0.07, "mean_absolute_difference_as_percent_of_the_mean_size": 17.3, "mean_absolute_difference_in_changes_between_members_as_percent_of_their_mean_size": 133.3}, "RPBE against r²SCAN+rVV10": {"on_each_member's_sign": {"agree": 2, "disagree": 0}, "on_each_pair's_order": {"agree": 1, "disagree": 0}, "mean_difference": 0.125, "mean_absolute_difference_as_percent_of_the_mean_size": 65.4, "mean_absolute_difference_in_changes_between_members_as_percent_of_their_mean_size": 588.9}}}, {"quantity": "the saddle's energy from the gas, in eV", "methods_and_checks": ["Plane-wave PAW DFT on slabs in the DFT code, with no zero-point terms. A learned potential proposed the structures, r²SCAN+rVV10 converged them, and any other method is a single point on those. This sort of step missed our check against measurements. Against 4 measured apparent activation energies, of silanes with silica's OH and of water with Al–CH₃, with zero-point terms added, r²SCAN+rVV10 was off by 0.27 eV on average (31% of their mean size), and too low in 2. On the same structures the error was 0.26 eV (30%) in HSE06-D3(BJ), 0.28 eV (33%) in rev-vdW-DF2, 0.48 eV (56%) in RPBE. Of 5 differences over 0.3 eV between those cases, r²SCAN+rVV10 had the right sign in 3, and was off by 0.45 eV (55%) on average. One reference was measured in supercritical CO₂, and one is our slope through two measured rates. No barrier of a metal precursor, or on a nitride, was checked. As a rough test of energies, one molecule's ligand exchanges in r²SCAN+rVV10 released this share of a whole cycle's measured heat, which includes the film's condensation: 72% for Al₂O₃. RPBE has no dispersion term, so can put a state that dispersion binds, as it does a large adsorbed molecule, far too high. The methods' agreement is therefore also counted without it."], "members": [{"member": "Zr(NMe₂)₄", "note": "Its own record lists a doubt.", "r²SCAN+rVV10": -2.72, "HSE06-D3(BJ)": -2.79, "rev-vdW-DF2": -2.3, "RPBE": -0.01}, {"member": "ZrCp(NMe₂)₃", "note": "Its own record lists a doubt. Its largest rise ends at a product far above its lowest.", "r²SCAN+rVV10": -2.05, "HSE06-D3(BJ)": -2.11, "rev-vdW-DF2": -1.63, "RPBE": 0.84}], "agreement": {"margin": 0.03, "all methods but RPBE": {"on_each_member's_sign": {"agree": 2, "disagree": 0}, "on_each_pair's_order": {"agree": 1, "disagree": 0}}, "all methods": {"on_each_member's_sign": {"agree": 0, "disagree": 1, "too_close_to_tell": 1}, "on_each_pair's_order": {"agree": 1, "disagree": 0}}, "HSE06-D3(BJ) against r²SCAN+rVV10": {"on_each_member's_sign": {"agree": 2, "disagree": 0}, "on_each_pair's_order": {"agree": 1, "disagree": 0}, "mean_difference": -0.065, "mean_absolute_difference_as_percent_of_the_mean_size": 2.7, "mean_absolute_difference_in_changes_between_members_as_percent_of_their_mean_size": 1.5}, "rev-vdW-DF2 against r²SCAN+rVV10": {"on_each_member's_sign": {"agree": 2, "disagree": 0}, "on_each_pair's_order": {"agree": 1, "disagree": 0}, "mean_difference": 0.42, "mean_absolute_difference_as_percent_of_the_mean_size": 17.6, "mean_absolute_difference_in_changes_between_members_as_percent_of_their_mean_size": 0.0}, "RPBE against r²SCAN+rVV10": {"on_each_member's_sign": {"agree": 0, "disagree": 1, "too_close_to_tell": 1}, "on_each_pair's_order": {"agree": 1, "disagree": 0}, "mean_difference": 2.8, "mean_absolute_difference_as_percent_of_the_mean_size": 117.4, "mean_absolute_difference_in_changes_between_members_as_percent_of_their_mean_size": 26.9}}}, {"quantity": "the reaction energy, in eV", "methods_and_checks": ["Plane-wave PAW DFT on slabs in the DFT code, with no zero-point terms. A learned potential proposed the structures, r²SCAN+rVV10 converged them, and any other method is a single point on those. This sort of step missed our check against measurements. Against 4 measured apparent activation energies, of silanes with silica's OH and of water with Al–CH₃, with zero-point terms added, r²SCAN+rVV10 was off by 0.27 eV on average (31% of their mean size), and too low in 2. On the same structures the error was 0.26 eV (30%) in HSE06-D3(BJ), 0.28 eV (33%) in rev-vdW-DF2, 0.48 eV (56%) in RPBE. Of 5 differences over 0.3 eV between those cases, r²SCAN+rVV10 had the right sign in 3, and was off by 0.45 eV (55%) on average. One reference was measured in supercritical CO₂, and one is our slope through two measured rates. No barrier of a metal precursor, or on a nitride, was checked. As a rough test of energies, one molecule's ligand exchanges in r²SCAN+rVV10 released this share of a whole cycle's measured heat, which includes the film's condensation: 72% for Al₂O₃. RPBE has no dispersion term, so can put a state that dispersion binds, as it does a large adsorbed molecule, far too high. The methods' agreement is therefore also counted without it."], "members": [{"member": "Zr(NMe₂)₄", "note": "Its own record lists a doubt.", "r²SCAN+rVV10": -3.11, "HSE06-D3(BJ)": -3.18, "rev-vdW-DF2": -2.69, "RPBE": -0.91}, {"member": "ZrCp(NMe₂)₃", "note": "Its own record lists a doubt. Its largest rise ends at a product far above its lowest.", "r²SCAN+rVV10": -3.23, "HSE06-D3(BJ)": -3.37, "rev-vdW-DF2": -2.8, "RPBE": -1.02}], "agreement": {"margin": 0.03, "all methods but RPBE": {"on_each_member's_sign": {"agree": 2, "disagree": 0}, "on_each_pair's_order": {"agree": 1, "disagree": 0}}, "all methods": {"on_each_member's_sign": {"agree": 2, "disagree": 0}, "on_each_pair's_order": {"agree": 1, "disagree": 0}}, "HSE06-D3(BJ) against r²SCAN+rVV10": {"on_each_member's_sign": {"agree": 2, "disagree": 0}, "on_each_pair's_order": {"agree": 1, "disagree": 0}, "mean_difference": -0.105, "mean_absolute_difference_as_percent_of_the_mean_size": 3.3, "mean_absolute_difference_in_changes_between_members_as_percent_of_their_mean_size": 58.3}, "rev-vdW-DF2 against r²SCAN+rVV10": {"on_each_member's_sign": {"agree": 2, "disagree": 0}, "on_each_pair's_order": {"agree": 1, "disagree": 0}, "mean_difference": 0.425, "mean_absolute_difference_as_percent_of_the_mean_size": 13.4, "mean_absolute_difference_in_changes_between_members_as_percent_of_their_mean_size": 8.3}, "RPBE against r²SCAN+rVV10": {"on_each_member's_sign": {"agree": 2, "disagree": 0}, "on_each_pair's_order": {"agree": 1, "disagree": 0}, "mean_difference": 2.21, "mean_absolute_difference_as_percent_of_the_mean_size": 69.6, "mean_absolute_difference_in_changes_between_members_as_percent_of_their_mean_size": 8.3}}}]}